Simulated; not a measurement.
{"molecule": "WI2", "what": "How tungsten diiodide ionises, takes up an electron and breaks into ions, in the gas", "formula": "I2W", "about": "Each species is calculated as one molecule in vacuum, in its lowest form found. Molecules are chosen to fill series, and some have never been made.", "series": ["The ions of MI2, in the gas", "The ions of WX2, in the gas", "The ions of WOₙI2, in the gas", "The ions of WIₙ, in the gas", "Ions by the loss of I from MI2, in the gas", "Ions by the loss of X from WX2, in the gas", "Ions by the loss of I from WOₙI2, in the gas", "Ions by the loss of I from WIₙ, in the gas"], "method": {"program": "PySCF 2.15.1, with density fitting. Our own code converges most of its orbitals, by direct minimisation, moves the atoms, and does some of its sums in a faster order.", "structures": "Relaxed in ωB97X-D3(BJ) and def2-TZVP (def2-SVP on C and H past 12 atoms), with core potentials beyond Kr, and with diffuse s and p functions for an anion. Differences of its forces gave the harmonic vibrations. Hirshfeld's charges and spins rest on spherical, spin-restricted Hartree–Fock atoms in their ground configurations, with fractional fillings.", "search": "A neutral's shapes, conformers and spins were searched with the learned potential OrbMol-v2, and then with DFT. Each ion was relaxed in its likely spins, first in def2-SVP, from the neutral's structure, from forms that the potential proposed and, with up to 8 atoms, from stretched and bent ones. It's the lowest form that any start reached, even if its bonds changed. Other isomers weren't searched for, and may lie lower.", "energies": "Differences of single points on those structures, with all electrons and scalar relativity (X2C), in x2c-TZVPPall with diffuse s, p and d functions (on H, x2c-TZVPall with a diffuse s). Each electronic state is the lowest found in ωB97X-D3(BJ), and the other methods start from it. Open shells are unrestricted, and so is a singlet where that was found to lower it. The main method is ωB97M-V, whose VV10 term is added after convergence, and B2GP-PLYP is a double hybrid. Each species has the spin that is lowest in ωB97M-V, unless all three other functionals put another lower. PBE0, and r²SCAN more so, tend to spread a hole or an extra electron too widely, which makes such ions too stable. An anion counts only if it holds its electron, in ωB97M-V and at its own structure, since the energy of one that doesn't depends on the basis.", "CCSD(T)": "On BHandHLYP's determinant of the same state, in x2c-QZVPPall with diffuse s to f functions (on H, x2c-TZVPPall with diffuse s and p). The empty orbitals are cut to the natural ones with fillings over about 10⁻⁴, and MP2 adds the rest. The valence is correlated, with the outer core of groups 1 to 12 and the filled d shell of groups 13 and 14. It isn't extrapolated to a complete basis.", "shared_terms": "Every method's value includes the same spin–orbit shift, from two-component X2C with Boettger's screening, in a split-valence basis, with 30% exact and 70% non-collinear Slater exchange, whose spin part is scaled where a transition metal's spin would otherwise change. In tests that scaling itself lowered a state by up to 0.14 eV (2% of an ionisation energy), and which states had it isn't recorded. The shift can also miss much of a degenerate level's lowering, which matters most in small radicals of heavy metals. Adiabatic values and thresholds are for 0 K, with the same unscaled zero-point energies. Vertical ones have none. An affinity is positive where the anion lies below the neutral.", "neutrals_whose_search_was_refined_in_PBE0-D3(BJ)_in_dft": ["WI2", "WI"]}, "checks_against_measurements": ["On 24 measured vertical ionisation energies of transition metals' compounds (d⁰ and d¹⁰ halides and oxides, metallocenes and two carbonyls), ωB97M-V is off by a mean of 0.22 eV (2.3%), which passes the limit of 5% that was set beforehand, as do its trends. It had no case like this one, so this counts as unchecked.", "On 23 measured adiabatic ionisation energies of transition metals' compounds (small oxides, carbonyls, Cp compounds and three monofluorides), ωB97M-V is off by a mean of 0.22 eV (2.9%), which passes the limit of 5% that was set beforehand, as do its trends. It had no case like this one, so this counts as unchecked.", "On 36 measured adiabatic electron affinities of transition metals' compounds (mostly oxides and carbonyls, with only two halides), ωB97M-V is off by a mean of 0.20 eV (9.8%), which passes the limit of 12% that was set beforehand, as do its trends. It had no case like this one, so this counts as unchecked.", "On 14 measured vertical detachment energies (two thirds of them of metal halides' closed-shell anions), ωB97M-V is off by a mean of 0.13 eV (2.7%), but that is too few to judge. It gave no value for 1 more. Its mean signed error is -2.0%, and its largest is 0.22 eV. Its differences between related molecules are 17% off, and 5 of the 5 that are clearly not zero have the right sign. The other methods' mean errors are PBE0-D3(BJ) 11.1% on 14, r²SCAN-D4 15.0% on 14, B2GP-PLYP-D3(BJ) 5.4% on 14, CCSD(T) 1.2% on 14.", "On 16 measured thresholds of dissociative ionisation (of halomethanes, three hydrides and three carbonyls), ωB97M-V is off by a mean of 0.25 eV (2.1%), which passes the limit of 3% that was set beforehand, as do its trends. It had no case like this one, so this counts as unchecked.", "Vertical affinities and the other thresholds have no check of their own."], "check_of_the_search": "120 of these molecules, of up to 25 atoms, were drawn at random and calculated again from other starts, with twice the search. Of 63 main-group ones, 59 kept their ionisation energies and adiabatic affinity within 0.05 eV (about 0.5% of an ionisation energy), and in 1 a value changed by over 0.2 eV or only one search found the ion. Of 57 with a transition metal, 54 kept their ionisation energies and adiabatic affinity within 0.05 eV (about 0.5% of an ionisation energy), and in none a value changed by over 0.2 eV or only one search found the ion.", "check_in_a_second_code": "Psi4 1.11 repeated ωB97M-V's single points for 56 small molecules drawn at random, from its own first guess and with no search for the electronic state. Of 99 adiabatic ionisation energies and affinities, 88 agree within 0.02 eV (about 0.2% of an ionisation energy, or 1% of an affinity), and 9 differ by over 0.1 eV. In 8 of those Psi4's total energies are the higher, as they would be if it stopped in a higher state. The median difference is 0.3 meV. ", "doubts": ["ωB97X-D3(BJ)'s bonds from iodine to heavy atoms are often 1 to 2% shorter than PBE0-D3(BJ)'s, and probably too short and stiff. We estimate that this lowers every method's vertical affinity and detachment energy by about 0.05 eV for each iodine, and by up to 0.3 eV (10 to 17%) in SnI4.", "Some of these results are doubtful; see the notes after them."], "ionisation": {"vertical_ionisation_energy": {"eV": {"ωB97M-V": 7.92, "PBE0-D3(BJ)": 7.75, "r²SCAN-D4": 7.62, "B2GP-PLYP-D3(BJ)": 7.59, "CCSD(T)": 7.65}, "agreement": "They agree on its sign, and span 0.33 eV (4% of ωB97M-V's).", "of_which_eV": {"spin–orbit": -0.03}}, "adiabatic_ionisation_energy": {"eV": {"ωB97M-V": 7.84, "PBE0-D3(BJ)": 7.69, "r²SCAN-D4": 7.58, "B2GP-PLYP-D3(BJ)": 7.53, "CCSD(T)": 7.62}, "agreement": "They agree on its sign, and span 0.31 eV (4% of ωB97M-V's).", "of_which_eV": {"zero-point": 0.01, "spin–orbit": -0.03}}, "the_ion's_relaxation_from_the_neutral's_structure_in_ωB97M-V_eV": -0.1, "the_orbital_that_is_emptied_in_ωB97M-V": {"percent_on": {"W 5d": 62, "I 5p": 37}, "rms_radius_Å": 2.0, "without_that_electron_it_is_a": "quartet"}}, "attachment": {"vertical_electron_affinity": {"eV": {"ωB97M-V": 1.93, "PBE0-D3(BJ)": 1.93, "r²SCAN-D4": 1.88, "B2GP-PLYP-D3(BJ)": 1.81, "CCSD(T)": 1.91}, "agreement": "They agree on its sign, and span 0.12 eV (6% of ωB97M-V's).", "of_which_eV": {"spin–orbit": -0.09}}, "adiabatic_electron_affinity": {"eV": {"ωB97M-V": 2.35, "PBE0-D3(BJ)": 2.35, "r²SCAN-D4": 2.3, "B2GP-PLYP-D3(BJ)": 2.24, "CCSD(T)": 2.37}, "agreement": "They agree on its sign, and span 0.13 eV (6% of ωB97M-V's).", "of_which_eV": {"zero-point": 0.0, "spin–orbit": -0.11}}, "anion's_vertical_detachment_energy": {"eV": {"ωB97M-V": 2.36, "PBE0-D3(BJ)": 2.34, "r²SCAN-D4": 2.28, "B2GP-PLYP-D3(BJ)": 2.24, "CCSD(T)": 2.31}, "agreement": "They agree on its sign, and span 0.12 eV (5% of ωB97M-V's).", "of_which_eV": {"spin–orbit": -0.23}}, "the_ion's_relaxation_from_the_neutral's_structure_in_ωB97M-V_eV": -0.44, "the_extra_electron's_orbital_in_the_relaxed_anion_in_ωB97M-V": {"percent_on": {"W 5d": 74, "I 5p": 24}, "rms_radius_Å": 1.9, "without_that_electron_it_is_a": "quintet"}}, "breaking": {"a_threshold_is": "The least energy that an electron has to bring, for two parts at rest in their lowest forms. An ion can appear later than that, since no barrier or rate of breaking is calculated, and attachment happens only at the molecule's resonances, which aren't calculated either. A negative threshold means that the step gives out energy. To break a bond into neutrals or an ion pair, an electron usually has to excite the molecule first, which can take several eV more than the energy given. Only the breaks that are listed were calculated, and another, such as one within a ligand or the loss of H2 or HX, may need less.", "breaks": [{"parts": [{"species": "WI", "name": "tungsten monoiodide", "spins": {"WI": "sextet", "WI⁺": "quintet", "WI⁻": "quintet"}, "in_ωB97M-V_eV": {"adiabatic ionisation energy": 7.64, "adiabatic electron affinity": 1.81}}, {"species": "I", "name": "iodine atom", "spins": {"I": "doublet", "I⁺": "triplet", "I⁻": "singlet"}, "in_ωB97M-V_eV": {"adiabatic ionisation energy": 10.32, "adiabatic electron affinity": 2.92}}], "thresholds": [{"bond dissociation energy at 0 K": "WI2 → WI + I", "eV": {"ωB97M-V": 3.11, "PBE0-D3(BJ)": 3.19, "r²SCAN-D4": 3.21, "B2GP-PLYP-D3(BJ)": 3.35, "CCSD(T)": 3.14}, "agreement": "They agree on its sign, and span 0.24 eV (8% of ωB97M-V's).", "of_which_eV": {"zero-point": -0.02, "spin–orbit": -0.19}}, {"dissociative ionisation": "e⁻ + WI2 → WI⁺ + I + 2 e⁻", "eV": {"ωB97M-V": 10.75, "PBE0-D3(BJ)": 10.82, "r²SCAN-D4": 10.84, "B2GP-PLYP-D3(BJ)": 10.84, "CCSD(T)": 10.69}, "agreement": "They agree on its sign, and span 0.15 eV (1% of ωB97M-V's).", "of_which_eV": {"zero-point": -0.01, "spin–orbit": -0.42}, "dissociation_energy_of_WI2⁺_into_these_in_ωB97M-V_eV": 2.92}, {"dissociative ionisation": "e⁻ + WI2 → WI + I⁺ + 2 e⁻", "eV": {"ωB97M-V": 13.44, "PBE0-D3(BJ)": 13.55, "r²SCAN-D4": 13.59, "B2GP-PLYP-D3(BJ)": 13.61, "CCSD(T)": 13.4}, "agreement": "They agree on its sign, and span 0.21 eV (2% of ωB97M-V's).", "of_which_eV": {"zero-point": -0.02, "spin–orbit": -0.4}, "dissociation_energy_of_WI2⁺_into_these_in_ωB97M-V_eV": 5.6}, {"dissociative attachment": "e⁻ + WI2 → WI⁻ + I", "eV": {"ωB97M-V": 1.31, "PBE0-D3(BJ)": 1.73, "r²SCAN-D4": 1.8, "B2GP-PLYP-D3(BJ)": 1.71, "CCSD(T)": 1.37}, "agreement": "They agree on its sign, and span 0.49 eV (37% of ωB97M-V's).", "of_which_eV": {"zero-point": -0.02, "spin–orbit": -0.46}, "dissociation_energy_of_WI2⁻_into_these_in_ωB97M-V_eV": 3.66}, {"dissociative attachment": "e⁻ + WI2 → WI + I⁻", "eV": {"ωB97M-V": 0.19, "PBE0-D3(BJ)": 0.22, "r²SCAN-D4": 0.21, "B2GP-PLYP-D3(BJ)": 0.43, "CCSD(T)": 0.2}, "agreement": "They agree on its sign, and span 0.24 eV (126% of ωB97M-V's).", "of_which_eV": {"zero-point": -0.02, "spin–orbit": 0.11}, "dissociation_energy_of_WI2⁻_into_these_in_ωB97M-V_eV": 2.54}, {"ion pair": "e⁻ + WI2 → WI⁺ + I⁻ + e⁻", "eV": {"ωB97M-V": 7.83, "PBE0-D3(BJ)": 7.85, "r²SCAN-D4": 7.84, "B2GP-PLYP-D3(BJ)": 7.93, "CCSD(T)": 7.75}, "agreement": "They agree on its sign, and span 0.18 eV (2% of ωB97M-V's).", "of_which_eV": {"zero-point": -0.01, "spin–orbit": -0.11}}]}], "notes": ["In ωB97M-V the lowest dissociative ionisation here is e⁻ + WI2 → WI⁺ + I + 2 e⁻, at 10.75 eV. It's the lowest in the other methods too.", "In ωB97M-V the lowest dissociative attachment here is e⁻ + WI2 → WI + I⁻, at 0.19 eV. It's the lowest in the other methods too."]}, "structures": [{"species": "WI2", "spin": "quintet", "⟨S²⟩_in_ωB97M-V": 6.02, "spins_relaxed": ["triplet", "quintet"], "electronic_energies_of_other_low_spins_over_this_one_eV": {"triplet": {"ωB97M-V": 0.38, "PBE0-D3(BJ)": 0.76, "r²SCAN-D4": 0.91, "B2GP-PLYP-D3(BJ)": 0.45}}, "in_ωB97X-D3(BJ)": {"parts": [{"part": "W", "count": 1, "Hirshfeld_charge_e": 0.25, "Hirshfeld_spin": 3.73}, {"part": "I", "count": 2, "distances_Å": {"W–I": 2.576}, "Hirshfeld_charge_e": -0.13, "Hirshfeld_spin": 0.13}], "angles_degrees": {"I–W–I": [139]}, "zero_point_energy_eV": 0.029, "harmonic_wavenumbers_cm⁻¹": "31 196 248", "atoms_Å": "W 0.000 0.000 0.000; I 2.475 -0.708 0.078; I -2.078 -0.364 -1.477"}}, {"species": "WI2⁺", "spin": "quartet", "⟨S²⟩_in_ωB97M-V": 3.8, "spins_relaxed": ["doublet", "quartet", "sextet"], "starts_relaxed": {"by the learned potential": 54, "by DFT": 16}, "in_ωB97X-D3(BJ)": {"parts": [{"part": "W", "count": 1, "Hirshfeld_charge_e": 0.56, "Hirshfeld_spin": 3.0}, {"part": "I", "count": 2, "distances_Å": {"W–I": 2.486}, "Hirshfeld_charge_e": 0.22, "Hirshfeld_spin": 0.0}], "angles_degrees": {"I–W–I": [141]}, "zero_point_energy_eV": 0.034, "harmonic_wavenumbers_cm⁻¹": "35 228 292", "atoms_Å": "W 0.000 0.000 0.000; I 0.146 -2.229 1.090; I -1.395 2.057 0.007"}}, {"species": "WI2⁻", "spin": "sextet", "⟨S²⟩_in_ωB97M-V": 8.76, "spins_relaxed": ["doublet", "quartet", "sextet"], "electronic_energies_of_other_low_spins_over_this_one_eV": {"quartet": {"ωB97M-V": 0.41, "PBE0-D3(BJ)": 0.82, "r²SCAN-D4": 0.73, "B2GP-PLYP-D3(BJ)": 0.48}}, "starts_relaxed": {"by the learned potential": 54, "by DFT": 16}, "in_ωB97X-D3(BJ)": {"parts": [{"part": "W", "count": 1, "Hirshfeld_charge_e": -0.13, "Hirshfeld_spin": 4.59}, {"part": "I", "count": 2, "distances_Å": {"W–I": 2.699}, "Hirshfeld_charge_e": -0.44, "Hirshfeld_spin": 0.2}], "angles_degrees": {"I–W–I": [180]}, "zero_point_energy_eV": 0.026, "harmonic_wavenumbers_cm⁻¹": "33 33 145 202", "atoms_Å": "W 0.000 0.000 0.000; I 2.571 -0.290 0.766; I -2.569 0.275 -0.779"}}], "notes_on_the_results": {"doubts": ["The spin–orbit shift, which is only rough for a transition metal's ions, is 0.46 eV for e⁻ + WI2 → WI⁻ + I (and over 0.3 eV for 2 more thresholds).", "The methods disagree on the spin of WI⁻: the septet is lower in PBE0-D3(BJ) and r²SCAN-D4, by up to 0.22 eV. The relaxed WI⁻ is taken as the quintet in every method."]}, "run_times": ["ωB97X-D3(BJ) relaxations of a neutral species, with its vibrations, and its single points in four functionals and with spin–orbit coupling, and its ions at that structure, its Hartree–Fock orbitals and its dipole in small fields, in PySCF (3 atoms): 636 s on 8 vCPUs (AMD EPYC).", "CCSD(T) in a quadruple-zeta basis, in PySCF, 9 runs (2 to 3 atoms): 130 to 442 s each on 8 vCPUs (AMD EPYC, Intel Xeon).", "search over the ions' shapes, conformers and spins, with the learned potential OrbMol-v2 (3 atoms): 28 s on 4 vCPUs (AMD EPYC).", "ωB97X-D3(BJ) relaxations of a cation, with its vibrations, and its single points in four functionals and with spin–orbit coupling, in PySCF (3 atoms): 540 s on 8 vCPUs (AMD EPYC).", "ωB97X-D3(BJ) relaxations of an anion, with its vibrations, and its single points in four functionals and with spin–orbit coupling, in PySCF (3 atoms): 1,145 s on 8 vCPUs (AMD EPYC).", "ωB97X-D3(BJ) relaxations of a neutral species, with its vibrations, and its single points in four functionals and with spin–orbit coupling, and its ions at that structure, its Hartree–Fock orbitals and its dipole in small fields, in PySCF, 2 runs (1 to 2 atoms): 43 to 500 s each on 4 vCPUs (AMD EPYC).", "ωB97X-D3(BJ) relaxations of a cation, with its vibrations, and its single points in four functionals and with spin–orbit coupling, in PySCF, 2 runs (1 to 2 atoms): 61 to 307 s each on 4 vCPUs (AMD EPYC).", "ωB97X-D3(BJ) relaxations of an anion, with its vibrations, and its single points in four functionals and with spin–orbit coupling, in PySCF, 2 runs (1 to 2 atoms): 39 to 454 s each on 4 vCPUs (AMD EPYC).", "CCSD(T) in a quadruple-zeta basis, in PySCF, 3 runs (1 atoms): 11 to 45 s each on 4 vCPUs (AMD EPYC)."]}